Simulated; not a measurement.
{"step": "Ni(cyclo[C(CHCH3)CHCHCHCH])* → Ni* + cyclo[C(CHCH3)CHCHCHCH]*", "face": "NiSi(111)", "about": "Part of a network of reactions for the thermal atomic layer deposition of NiSi on itself. The slab was cut from the crystal at rev-vdW-DF2's lattice (a = 5.156, b = 3.364, c = 5.600 Å), and is 8.2 Å thick, with its lowest 57% of atoms held and Ni and Si outermost. In rev-vdW-DF2 it had the lowest surface energy, by only 1 to 3%, of 39 endings of 9 low-index faces that aren't polar, each in its smallest cell, at chemical potentials midway between those of the film's equilibria with its two neighbouring solids. In rev-vdW-DF2's tests of this slab with Cl, CO and an adatom, a finer k-mesh than the energies' moved an energy of adsorption by up to 0.01 eV (0.8%), a wider cell (where the site was the same) by 0.009 eV (0.7%), and more held layers by 0.03 eV (2.3%), where the percentages are of those energies' mean size.", "method": "Plane-wave PAW DFT in our DFT code. rev-vdW-DF2 made the structures and vibrations, from starts that learned potentials proposed, and r²SCAN+rVV10, optB88-vdW and RPBE are single points on those structures. optB88-vdW is close kin to rev-vdW-DF2, so their agreement shows little, and RPBE has no dispersion, so it binds large fragments too weakly. A star marks what is adsorbed. Each fragment is alone in its cell on a clean face, where a film that grows is crowded and rough. Energies are electronic, with no zero-point energy unless they say so. The slab is Ni42Si48, with its lowest 51 atoms held, in a cell of 1.16 nm² by 25 Å, with a dipole correction. Its k-mesh is 2×2 shifted for structures and 3×3 shifted for energies, which are extrapolated from a Gaussian smearing of 0.2 eV. Each energy had a search for lower electronic states. rev-vdW-DF2's also tested for a magnet, and the other methods have spin only where it found one. Wavenumbers are with the slab held still, so by the reduced mass the stretch of a bond to one of its atoms is too low, by up to about half where that atom is much the lighter. Reactants and products are each at their lowest found, and apart, from runs that aren't among those timed here. Atoms count as bonded within 1.22 times the sum of their covalent radii plus 0.1 Å, and hollows of different stacking aren't told apart.", "search": "The learned potential PET-MAD began 32 scans, and refined the lowest, which it also tried at 24 other places. Another learned potential climbed from 32 copies of the lowest tops. DFT tried 2 of the lowest paths, and a lower one may exist. Moves between sites and conformers are taken to be faster than the step. One calculator jumped between all these structures, which is the likely cause of any warning on its trajectory's energy.", "known_errors": ["Against 15 barriers of small molecules on Ru, Rh, Ir and NiAl, derived from measurements (three are those of functionals that match molecular beams, one of them RPBE), the mean absolute error was 0.41 eV (46% of the mean size) in rev-vdW-DF2, 0.50 (55%) in r²SCAN+rVV10, 0.35 (39%) in optB88-vdW and 0.16 (18%) in RPBE. On average rev-vdW-DF2 put the 7 from the gas 0.56 eV (77%) too low, the 5 splittings on the surface 0.29 eV (31%) too low and the 3 recombinations 0.28 eV (22%) too high. In rev-vdW-DF2, 29 differences between them of over 0.2 eV (0.87 on average) were 58% off, and 86% had the right sign. So rev-vdW-DF2 missed our pass mark (0.2 eV and 25%, with differences under 50% off and 85% right in sign). RPBE met it. Trends between faces are barely tested. No measured case had a halogen, a precursor or a large ligand, or was on Mo or a silicide.", "In all 26 whole reactions that were checked against tabulated enthalpies (of metal halides, carbonyls and RuO₄), all four methods put the way from the gaseous precursor to the film too far uphill, by a mean 1.6 to 1.9 eV a molecule (47% to 57% of the mean size). Their spread doesn't show this error, and how it's shared among the steps is unknown.", "A random 162 steps were searched again on PET-MAD alone, about three times as hard and from another seed. In rev-vdW-DF2 its top was over 0.1 eV lower (about 14% of a typical barrier) in 24, and that much higher in 11. Only 10 of the lower ones were converged saddles that lead to the products, and those were at most 0.5 eV lower.", "As a test of the program alone, VASP made r²SCAN+rVV10 single points on the same structures for 1099 steps of smaller fragments without spin. Its barriers differed from our DFT code's by a mean 0.004 eV (0.6% of their mean size), and by at most 0.03."], "outcome": "The top is a saddle that was converged on DFT's forces, with a negative curvature along its mode. DFT relaxations from its two sides gave the structures before and after it. Those could stop at 0.05 eV/Å, so either may be a shelf and no true minimum. The saddle's mode hardly changes the reacting Ni–C distance, so it's mainly another motion, such as a turn, a slide or an approach to the slab.", "top_above_the_reactants_eV": {"rev-vdW-DF2": 1.0, "r²SCAN+rVV10": 1.02, "optB88-vdW": 0.99, "RPBE": 1.18, "range": "0.19 eV, 18% of their mean size (0.03 eV without RPBE)"}, "reaction_energy_eV": {"rev-vdW-DF2": 0.47, "r²SCAN+rVV10": 0.54, "optB88-vdW": 0.46, "RPBE": 0.53, "range": "0.08 eV, 16% of their mean size (0.08 eV without RPBE)", "signs": "agree"}, "rates": {"about": "By transition-state theory, at kT/h over the highest in free energy of the top and the two sides, with no tunnelling, diffusion or count of equivalent paths. Where two fragments meet, a constant is per site, and is to be multiplied by both coverages. The adsorbate's atoms vibrate harmonically on a rigid slab, with imaginary modes and those under 50 cm⁻¹ raised to that, which understates the entropy of what is loosely bound.", "°C": [200, 300, 400], "forward": {"rev-vdW-DF2_zero_point_change_to_the_top_eV": -0.02, "rev-vdW-DF2_prefactor_over_the_top_at_300_°C_per_s": "2.0e+12", "log10_rate_constant_per_s": {"rev-vdW-DF2": [1.8, 3.7, 5.0], "r²SCAN+rVV10": [1.7, 3.5, 4.9], "optB88-vdW": [2.0, 3.8, 5.1], "RPBE": [0.0, 2.1, 3.7], "range": [2.0, 1.7, 1.4], "range_without_RPBE": [0.3, 0.3, 0.2]}}, "backward": {"rev-vdW-DF2_zero_point_change_to_the_top_eV": 0.0, "rev-vdW-DF2_prefactor_over_the_top_at_300_°C_per_s": "1.5e+12", "log10_rate_constant_per_s": {"rev-vdW-DF2": [6.6, 7.5, 8.2], "r²SCAN+rVV10": [7.1, 8.0, 8.6], "optB88-vdW": [6.6, 7.6, 8.2], "RPBE": [5.3, 6.5, 7.4], "range": [1.8, 1.5, 1.2], "range_without_RPBE": [0.5, 0.5, 0.4]}}}, "in_rev-vdW-DF2": {"apart": {"Ni(cyclo[C(CHCH3)CHCHCHCH])*": "Ni to 1 Ni and 3 Si; C to 1 Si", "Ni*": "Ni to 3 Ni and 3 Si", "cyclo[C(CHCH3)CHCHCHCH]*": "C to 1 Si (×2)"}, "along_the_path": {"before": {"eV_against_the_top_on_the_structures_mesh": -0.94, "parting_Ni1–C11_Å": 2.12, "bonded": "Ni to 1 Ni and 3 Si; C to 1 Si"}, "top": {"eV_against_the_top_on_the_structures_mesh": 0.0, "parting_Ni1–C11_Å": 2.14, "bonded": "Ni to 2 Ni and 3 Si; C to 1 Si (×2)"}, "after": {"eV_against_the_top_on_the_structures_mesh": -0.63, "parting_Ni1–C11_Å": 3.5, "bonded": "Ni to 5 Ni and 4 Si; C to 1 Si (×3)"}}, "at_the_top": {"bonds_to_the_slab_Å": {"Ni1–Si(s)": [2.18, 2.21, 2.25], "Ni1–Ni(s)": [2.54, 2.75], "C6–Si(s)": [1.98], "C9–Si(s)": [1.98]}, "own_bonds_Å": {"C2–C6": 1.53, "C6–C8": 1.48, "C8–C9": 1.47, "Ni1–C11": 2.14, "C9–C11": 1.5, "Ni1–C13": 2.2, "C11–C13": 1.42, "C8–C15": 1.39, "C13–C15": 1.43}, "bader_charge_e": -1.37, "bader_charges_e": {"Ni1": -0.28, "C2": 0.02, "C6": -0.52, "C8": -0.03, "C9": -0.52, "C11": -0.13, "C13": -0.09, "C15": -0.05}, "work_function_eV": {"clean": 4.92, "with_it": 4.34}, "d_band_centre_of_the_bonded_atoms_when_clean_eV": -2.04, "largest_move_of_a_slab_atom_Å": 0.84, "wavenumbers_cm-1": "67 78 103 115 197 213 224 224 239 262 315 360 433 518 570 629 671 769 790 815 822 860 883 936 946 973 1022 1037 1048 1095 1162 1202 1275 1280 1349 1354 1372 1434 1441 1468 2919 2936 2987 2998 3039 3103 3109 3121", "structure_Å": "Ni1 0.00 0.00 0.30; C2 2.47 -4.17 2.81; H3 2.70 -5.22 2.57; H4 3.35 -3.57 2.54; H5 2.32 -4.09 3.90; C6 1.21 -3.71 2.07; H7 0.37 -4.40 2.26; C8 0.80 -2.32 2.36; C9 1.71 -1.17 2.25; H10 2.67 -1.16 2.77; C11 0.82 0.03 2.27; H12 1.18 1.04 2.50; C13 -0.51 -0.42 2.39; H14 -1.38 0.21 2.56; C15 -0.51 -1.85 2.45; H16 -1.40 -2.48 2.46; Ni(s) 0.68 -2.12 -1.31; Si(s) -1.45 -1.45 -0.63; Ni(s) -2.21 0.93 -0.54; Si(s) -0.06 2.06 -0.43; Si(s) 2.01 -0.91 0.30; Si(s) 1.50 -3.78 0.11"}}, "doubts": ["Some of these results are doubtful; see the notes after them."], "notes_on_the_results": {"doubts": ["On a rigid slab the saddle has no imaginary mode, so its lowest one is left out of the rates.", "The top moves an atom of the slab by 0.84 Å, so it doesn't simply lie on the face as that was cut."]}, "run_times": ["a search for a fragment's poses with the learned potential PET-MAD (106 atoms): 1,194 s on 16 vCPUs (AMD EPYC).", "a search for a step's saddles with the learned potential PET-MAD (106 atoms): 2,936 s on 16 vCPUs (AMD EPYC).", "rev-vdW-DF2 search for a saddle and its ends in our DFT code, with the learned potential PET-MAD choosing the steps (106 atoms): 1,161 s on 16 vCPUs (AMD EPYC).", "rev-vdW-DF2 relaxation of a slab in our DFT code (90 atoms): 40 s on 16 vCPUs (AMD EPYC).", "rev-vdW-DF2 single point on a slab in our DFT code, with a search for lower electronic states, 3 runs (90 to 106 atoms): 27 to 425 s each on 16 vCPUs (AMD EPYC).", "r²SCAN+rVV10 single point on a slab in our DFT code, with a search for lower electronic states, 2 runs (90 to 106 atoms): 126 to 246 s each on 16 vCPUs (AMD EPYC).", "optB88-vdW single point on a slab in our DFT code, with a search for lower electronic states, 2 runs (90 to 106 atoms): 44 to 103 s each on 16 vCPUs (AMD EPYC).", "RPBE single point on a slab in our DFT code, with a search for lower electronic states, 2 runs (90 to 106 atoms): 29 to 64 s each on 16 vCPUs (AMD EPYC).", "searches for saddles and their ends with a learned potential, and not DFT (106 atoms): 45 s on one shared H100.", "rev-vdW-DF2 force constants of an adsorbate by finite differences in our DFT code, 3 runs (106 atoms): 710 to 876 s each on 16 vCPUs (AMD EPYC)."]}